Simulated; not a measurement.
{"material": "amorphous B₀.₆Al₀.₄O₁.₅ on Si", "family": "amorphous insulators on silicon, germanium and other cubic channels", "design": {"channel": "Si", "host": "B", "guest": "Al", "share": 0.4, "nitrogen": 0}, "what": "one cell of amorphous B₀.₆Al₀.₄O₁.₅", "formula": "Al20B30O75", "method": "Quenched from the melt with the learned potential PET-MAD, which also gave the vibrations, and relaxed with its cell in r²SCAN (our DFT code). The gap with vibrations is from one snapshot, so its difference from the gap at rest is noisy. A gap is at Γ. It passes over one filled level for every 20 anions, and up to as many empty ones that are spread over fewer than ten atoms. The optical permittivity is from r²SCAN in VASP.", "check_against_measurements": {"summary": "This method failed its check, against internal photoemission from one group on 12 channels and photoemission from seven groups on silicon. Between channels, a change in the insulator's conduction edge over the channel's valence edge was 0.68 eV off (root mean square), where 0.5 was allowed and predicting no change gives 0.70. A change of insulator was 0.69 eV off for electrons, against 0.64, and 0.87 for holes, against 0.92. Without silica, both were about twice as far off as predicting no change. Against internal photoemission, the conduction edges of insulators other than silica lay 0.5 eV too low on silicon, on average, and 0.5 eV too high on germanium. Barriers for holes were 0.7 eV too high on average, and Al₂O₃'s and HfO₂'s on silicon 0.9 to 2.3 eV too high. Nine of the alloy channels weren't compared, SiGe among them. The channel's gap, which the barrier for electrons subtracts, is unchecked, as are the density, the permittivity and the bonds.", "properties": {}}, "caveats": ["By our own rule, a cell is partly crystallised if its cations' strongest Bragg peak is over half a perfect crystal's. Glassy ones have 0.15 to 0.4 of it, and some lie between.", "The hybrid's gaps of these glasses can miss those of real films by about 2 eV either way. Silica's is 9.9 eV against a measured 8.9 (Afanas'ev and Stesmans, 2000)."], "quench_ps": 14.1, "partly_crystallised": false, "density_g_cm3": 2.271, "optical_permittivity_zz": 2.313, "gap_ev": {"r2scan": 5.387, "hse06": 6.501, "dielectric_dependent_pbe0": 9.077, "dielectric_dependent_pbe0_with_vibrations": 8.819}, "cations": {"Al": {"anions_around": 4.35, "median_bond_angstrom": 1.786}, "B": {"anions_around": 2.967, "median_bond_angstrom": 1.366}}, "largest_force_left_ev_angstrom": 0.026, "structure_from_learned_potential": {"lattice_angstrom": [[11.59, 0.0, 0.0], [0.0, 11.59, 0.0], [0.0, 0.0, 11.59]], "sites_fractional": [["O", 0.6974, 0.8099, 0.1812], ["O", 0.6354, 0.0666, 0.5231], ["O", 0.3181, 0.2523, 0.3388], ["O", 0.5792, 0.1785, 0.9558], ["Al", 0.8674, 0.6257, 0.9972], ["O", 0.2326, 0.2554, 0.9964], ["Al", 0.3523, 0.2798, 0.4875], ["O", 0.6876, 0.287, 0.4597], ["Al", 0.1507, 0.845, 0.803], ["O", 0.3938, 0.8819, 0.4054], ["O", 0.9393, 0.3558, 0.8591], ["O", 0.1331, 0.0112, 0.5722], ["B", 0.0496, 0.9346, 0.5862], ["O", 0.0198, 0.1422, 0.9397], ["Al", 0.7208, 0.4389, 0.1596], ["O", 0.8552, 0.1594, 0.7406], ["Al", 0.9704, 0.2245, 0.8053], ["Al", 0.2359, 0.5752, 0.108], ["Al", 0.7383, 0.867, 0.0527], ["Al", 0.4023, 0.1325, 0.2651], ["B", 0.0785, 0.6372, 0.7068], ["B", 0.6428, 0.0879, 0.637], ["B", 0.9182, 0.8717, 0.7524], ["B", 0.2121, 0.1918, 0.3422], ["O", 0.7156, 0.015, 0.7006], ["Al", 0.0901, 0.0161, 0.2615], ["B", 0.6436, 0.2687, 0.9847], ["O", 0.8046, 0.6492, 0.4963], ["Al", 0.9375, 0.5933, 0.5206], ["O", 0.2108, 0.584, 0.5263], ["O", 0.6179, 0.431, 0.5965], ["B", 0.0974, 0.7303, 0.0048], ["O", 0.9268, 0.4472, 0.4606], ["O", 0.8425, 0.9718, 0.0818], ["B", 0.6316, 0.7534, 0.2543], ["O", 0.2023, 0.041, 0.9269], ["B", 0.9676, 0.3429, 0.5137], ["Al", 0.5038, 0.1525, 0.8244], ["O", 0.3659, 0.0953, 0.129], ["O", 0.8198, 0.4897, 0.0554], ["O", 0.7207, 0.1026, 0.1836], ["O", 0.116, 0.2448, 0.3803], ["B", 0.1663, 0.6786, 0.4761], ["B", 0.4222, 0.6785, 0.2338], ["O", 0.5902, 0.5136, 0.1607], ["O", 0.0974, 0.0872, 0.1202], ["O", 0.9319, 0.2457, 0.4596], ["O", 0.2231, 0.0811, 0.3084], ["O", 0.7865, 0.4429, 0.2957], ["O", 0.4703, 0.4574, 0.0047], ["O", 0.4138, 0.5644, 0.5795], ["Al", 0.2435, 0.1166, 0.0517], ["B", 0.0886, 0.4333, 0.2101], ["O", 0.0372, 0.3448, 0.6074], ["O", 0.3966, 0.5862, 0.1531], ["O", 0.2857, 0.4067, 0.5395], ["O", 0.1175, 0.344, 0.1364], ["O", 0.2551, 0.2017, 0.5744], ["O", 0.2373, 0.4594, 0.0136], ["B", 0.8218, 0.076, 0.1236], ["O", 0.8168, 0.5696, 0.8546], ["B", 0.4603, 0.4346, 0.8883], ["B", 0.3119, 0.5254, 0.5492], ["B", 0.6467, 0.191, 0.1872], ["O", 0.1587, 0.6962, 0.7496], ["B", 0.0078, 0.1881, 0.3901], ["O", 0.1102, 0.143, 0.7672], ["O", 0.9826, 0.0926, 0.3339], ["Al", 0.237, 0.0748, 0.6651], ["O", 0.5789, 0.1669, 0.6958], ["O", 0.8786, 0.9674, 0.8077], ["O", 0.4991, 0.9823, 0.8181], ["O", 0.383, 0.9989, 0.5822], ["O", 0.083, 0.8222, 0.931], ["O", 0.3485, 0.1604, 0.7783], ["O", 0.4977, 0.288, 0.4958], ["B", 0.4917, 0.5179, 0.1019], ["O", 0.4864, 0.5098, 0.8067], ["Al", 0.9907, 0.8143, 0.3799], ["B", 0.1974, 0.3557, 0.0458], ["B", 0.3229, 0.7892, 0.3932], ["B", 0.3291, 0.2779, 0.8039], ["O", 0.4443, 0.076, 0.4027], ["O", 0.5575, 0.1899, 0.2676], ["O", 0.779, 0.7463, 0.9673], ["Al", 0.588, 0.1719, 0.4288], ["B", 0.588, 0.9182, 0.8702], ["O", 0.8628, 0.7571, 0.3333], ["Al", 0.7533, 0.7041, 0.8141], ["O", 0.63, 0.6552, 0.7056], ["O", 0.6324, 0.9387, 0.9711], ["Al", 0.8191, 0.4258, 0.9061], ["O", 0.078, 0.8728, 0.2769], ["O", 0.2425, 0.3444, 0.7654], ["O", 0.034, 0.8883, 0.7064], ["Al", 0.5358, 0.5326, 0.666], ["B", 0.5679, 0.7538, 0.7247], ["O", 0.6923, 0.3468, 0.916], ["Al", 0.184, 0.327, 0.63], ["O", 0.2279, 0.778, 0.4617], ["O", 0.2628, 0.9292, 0.7474], ["B", 0.8941, 0.4337, 0.3329], ["O", 0.8657, 0.7717, 0.7389], ["O", 0.05, 0.6784, 0.4506], ["B", 0.8155, 0.051, 0.749], ["O", 0.517, 0.7387, 0.222], ["B", 0.0049, 0.1304, 0.0592], ["O", 0.9771, 0.8903, 0.5099], ["O", 0.0002, 0.5784, 0.6593], ["O", 0.9857, 0.4158, 0.2668], ["B", 0.6093, 0.3444, 0.522], ["O", 0.0068, 0.6573, 0.0287], ["O", 0.2043, 0.7064, 0.0475], ["B", 0.7787, 0.7066, 0.3961], ["Al", 0.407, 0.9174, 0.7091], ["O", 0.626, 0.8167, 0.8099], ["O", 0.9026, 0.1627, 0.1061], ["O", 0.4287, 0.32, 0.8573], ["B", 0.4053, 0.9831, 0.4665], ["O", 0.6652, 0.2885, 0.1126], ["O", 0.153, 0.5281, 0.2254], ["O", 0.6652, 0.7084, 0.3583], ["O", 0.4679, 0.7852, 0.6802], ["O", 0.3373, 0.7029, 0.3115], ["B", 0.1209, 0.1038, 0.8789]]}, "structure_after_r2scan": {"lattice_angstrom": [[11.609, -0.48, -0.226], [-0.48, 11.856, -0.279], [-0.226, -0.279, 10.994]], "sites_fractional": [["O", 0.6971, 0.844, 0.2339], ["O", 0.6273, 0.0642, 0.5014], ["O", 0.3105, 0.2359, 0.3201], ["O", 0.6019, 0.1753, 0.9609], ["Al", 0.8705, 0.6503, 0.0171], ["O", 0.2323, 0.2451, 0.991], ["Al", 0.3427, 0.2809, 0.4779], ["O", 0.6802, 0.2885, 0.4548], ["Al", 0.1598, 0.8803, 0.8304], ["O", 0.4049, 0.8712, 0.3928], ["O", 0.9283, 0.3893, 0.8473], ["O", 0.1393, 0.9993, 0.5794], ["B", 0.0539, 0.9207, 0.5917], ["O", 0.004, 0.1756, 0.9201], ["Al", 0.7253, 0.4528, 0.1674], ["O", 0.8454, 0.1812, 0.7102], ["Al", 0.959, 0.2738, 0.764], ["Al", 0.2361, 0.5605, 0.1106], ["Al", 0.736, 0.8781, 0.0912], ["Al", 0.3902, 0.1232, 0.2399], ["B", 0.0856, 0.6562, 0.7382], ["B", 0.6409, 0.0825, 0.6233], ["B", 0.9195, 0.892, 0.7506], ["B", 0.1998, 0.1761, 0.3245], ["O", 0.7162, 0.016, 0.6854], ["Al", 0.0529, 0.0042, 0.234], ["B", 0.6574, 0.2759, 0.9906], ["O", 0.8121, 0.6401, 0.5153], ["Al", 0.9455, 0.5931, 0.5335], ["O", 0.2068, 0.5742, 0.532], ["O", 0.618, 0.4387, 0.5906], ["B", 0.122, 0.7457, 0.0289], ["O", 0.9423, 0.4475, 0.4661], ["O", 0.8471, 0.9863, 0.1164], ["B", 0.6342, 0.7611, 0.2823], ["O", 0.1524, 0.0484, 0.8758], ["B", 0.9717, 0.3445, 0.5135], ["Al", 0.5156, 0.1457, 0.8265], ["O", 0.3424, 0.0751, 0.0981], ["O", 0.8258, 0.5119, 0.0677], ["O", 0.7225, 0.1203, 0.1976], ["O", 0.1142, 0.2339, 0.3725], ["B", 0.1731, 0.6683, 0.4819], ["B", 0.4324, 0.663, 0.2405], ["O", 0.5956, 0.5154, 0.1714], ["O", 0.0707, 0.0837, 0.0926], ["O", 0.9326, 0.2494, 0.4477], ["O", 0.1952, 0.0678, 0.2861], ["O", 0.7934, 0.4545, 0.3098], ["O", 0.4676, 0.4334, 0.0141], ["O", 0.4065, 0.5476, 0.587], ["Al", 0.2162, 0.1027, 0.0252], ["B", 0.0817, 0.4149, 0.2051], ["O", 0.0349, 0.3448, 0.6209], ["O", 0.4011, 0.5686, 0.157], ["O", 0.2651, 0.3931, 0.5331], ["O", 0.1088, 0.3275, 0.1263], ["O", 0.2604, 0.1873, 0.5661], ["O", 0.2292, 0.4466, 0.0061], ["B", 0.8224, 0.0936, 0.1397], ["O", 0.8093, 0.5926, 0.8647], ["B", 0.4814, 0.4177, 0.8921], ["B", 0.2995, 0.5094, 0.5524], ["B", 0.6476, 0.1996, 0.1881], ["O", 0.1671, 0.7213, 0.7844], ["B", 0.0007, 0.1841, 0.3783], ["O", 0.0902, 0.1936, 0.742], ["O", 0.9637, 0.087, 0.3209], ["Al", 0.2688, 0.0585, 0.6494], ["O", 0.5792, 0.1549, 0.6879], ["O", 0.905, 0.0047, 0.766], ["O", 0.5096, 0.9805, 0.8264], ["O", 0.3913, 0.9911, 0.5739], ["O", 0.1367, 0.8513, 0.9797], ["O", 0.3558, 0.1459, 0.776], ["O", 0.49, 0.2857, 0.4893], ["B", 0.4939, 0.5057, 0.1109], ["O", 0.5066, 0.499, 0.8178], ["Al", 0.9876, 0.7938, 0.3713], ["B", 0.1932, 0.342, 0.038], ["B", 0.3361, 0.7735, 0.3972], ["B", 0.3523, 0.264, 0.7973], ["O", 0.4311, 0.0685, 0.3828], ["O", 0.5461, 0.1882, 0.2504], ["O", 0.7735, 0.7578, 0.0021], ["Al", 0.575, 0.1712, 0.4197], ["B", 0.5887, 0.9194, 0.89], ["O", 0.863, 0.71, 0.3251], ["Al", 0.7445, 0.7188, 0.8342], ["O", 0.6246, 0.6615, 0.7094], ["O", 0.6326, 0.9413, 0.0004], ["Al", 0.816, 0.4513, 0.9074], ["O", 0.0491, 0.864, 0.2566], ["O", 0.2774, 0.3346, 0.7616], ["O", 0.0375, 0.8794, 0.7167], ["Al", 0.536, 0.5292, 0.6684], ["B", 0.5661, 0.756, 0.7246], ["O", 0.6923, 0.3596, 0.9208], ["Al", 0.1789, 0.292, 0.6421], ["O", 0.2432, 0.7655, 0.4685], ["O", 0.28, 0.9281, 0.7495], ["B", 0.9001, 0.432, 0.3351], ["O", 0.849, 0.8029, 0.7654], ["O", 0.0565, 0.6732, 0.4536], ["B", 0.8207, 0.0697, 0.7202], ["O", 0.527, 0.7283, 0.2253], ["B", 0.9894, 0.1481, 0.0398], ["O", 0.9771, 0.8729, 0.5082], ["O", 0.005, 0.5937, 0.6827], ["O", 0.9764, 0.396, 0.2576], ["B", 0.605, 0.3471, 0.516], ["O", 0.0141, 0.6879, 0.0257], ["O", 0.2165, 0.6954, 0.0716], ["B", 0.7807, 0.6844, 0.4076], ["Al", 0.4165, 0.909, 0.7053], ["O", 0.6185, 0.8178, 0.8276], ["O", 0.8925, 0.1793, 0.0936], ["O", 0.4601, 0.302, 0.8499], ["B", 0.4102, 0.9758, 0.4504], ["O", 0.6766, 0.2996, 0.1229], ["O", 0.1504, 0.5109, 0.2277], ["O", 0.6663, 0.7026, 0.3815], ["O", 0.474, 0.7857, 0.6638], ["O", 0.3516, 0.6793, 0.3241], ["B", 0.0859, 0.1327, 0.8441]]}, "run_times": ["r²SCAN and HSE06 on the channel's crystal in our DFT code (8 atoms): 26 s on 16 vCPUs (Intel Xeon).", "melt, quench and vibrations of the glass with PET-MAD, 6 runs (125 atoms): 2,730 to 4,845 s each on 4 vCPUs (AMD EPYC).", "r²SCAN relaxation of the glass in our DFT code, 6 runs (125 atoms): 120 to 436 s each on 16 vCPUs (AMD EPYC, Intel Xeon).", "levels of the glass in our DFT code, once with HSE06 and twice with dielectric-dependent PBE0, 6 runs (125 atoms): 251 to 324 s each on 16 vCPUs (AMD EPYC, Intel Xeon).", "melt and quench of the insulator on the channel with PET-MAD, 10 runs (249 atoms): 759 to 1,491 s each on 16 vCPUs (AMD EPYC, Intel Xeon).", "r²SCAN relaxation of the stack in our DFT code, 10 runs (249 atoms): 103 to 254 s each on 16 vCPUs (AMD EPYC, Intel Xeon)."]}